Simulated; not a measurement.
{"formula": "C20H24CuN18O8", "space_group": "P-1", "property": "electric field gradients and quadrupole couplings", "method": {"name": "r²SCAN+rVV10", "program": "dft", "known_error": "In our tests on 74 crystals, none a known magnet or with a U, 83 quadrupole couplings lay typically 10% from the measured ones, but small ones can be far off, and in four salts with nearly degenerate d orbitals Fe's Mössbauer splittings were mostly 1.6 to 3 times too large."}, "notes": ["The gradients are for atoms at rest. Vzz is the tensor's principal value of largest size. A coupling is the size of eQVzz/h, for the isotope's tabulated quadrupole moment Q (Stone, IAEA, INDC(NDS)-0833, 2021). A site's number counts its element's sites in the structure's order.", "The gradients are those of the magnetic state, whose order, uneven filling of the orbitals or slight distortion can give a site a gradient or an asymmetry that the structure's symmetry forbids. Where it makes a site's atoms differ, the largest is given. An NQR line leaves out the hyperfine field of that order, which would split it.", "Our tests had no ²H, and no ¹⁴N in a molecule. Where water or a CH₃, NH₃ or NH₄ group turns, a measured coupling is an average, and can be far smaller.", "The remaining notes are on the crystal's structure and ground state.", "Without a U, the gap in r²SCAN+rVV10 of a compound with moments on an open d shell can be several times too narrow.", "r²SCAN+rVV10 can choose the wrong magnetic order, or give one to a crystal that really has none."], "caution": "Some of these results are doubtful; see the notes after them.", "structure": {"cell": {"a": 7.737, "b": 9.461, "c": 10.692, "alpha": 76.54, "beta": 67.53, "gamma": 71.57}, "sites": [["Cu", "1a", 0, 0, 0], ["C", "2i", 0.1268, 0.5048, 0.6436], ["C", "2i", 0.1617, 0.3778, 0.5845], ["C", "2i", 0.2056, 0.6234, 0.5667], ["C", "2i", 0.2335, 0.8099, 0.1796], ["C", "2i", 0.2769, 0.3685, 0.4485], ["C", "2i", 0.3029, 0.2368, 0.3816], ["C", "2i", 0.3252, 0.613, 0.4312], ["C", "2i", 0.3619, 0.485, 0.3732], ["C", "2i", 0.4014, 0.8426, 0.821], ["C", "2i", 0.4189, 0.7364, 0.3472], ["O", "2i", 0.0637, 0.2399, 0.9252], ["O", "2i", 0.2255, 0.5497, 0.9212], ["O", "2i", 0.3058, 0.4792, 0.1046], ["O", "2i", 0.3774, 0.3184, 0.966], ["N", "2i", 0.1707, 0.9402, 0.1124], ["N", "2i", 0.2108, 0.9651, 0.7072], ["N", "2i", 0.2099, 0.0474, 0.1536], ["N", "2i", 0.2237, 0.9256, 0.8341], ["N", "2i", 0.3027, 0.4497, 0.9976], ["N", "2i", 0.2945, 0.9864, 0.2425], ["N", "2i", 0.3101, 0.838, 0.2606], ["N", "2i", 0.373, 0.9092, 0.6194], ["N", "2i", 0.4943, 0.8323, 0.6886], ["H", "2i", 0.0431, 0.6863, 0.0205], ["H", "2i", 0.0399, 0.5094, 0.7502], ["H", "2i", 0.1021, 0.2845, 0.6453], ["H", "2i", 0.1762, 0.249, 0.9396], ["H", "2i", 0.1782, 0.7226, 0.6127], ["H", "2i", 0.2277, 0.7006, 0.1689], ["H", "2i", 0.2346, 0.2717, 0.3032], ["H", "2i", 0.2421, 0.1494, 0.4555], ["H", "2i", 0.4265, 0.8078, 0.4105], ["H", "2i", 0.4586, 0.4759, 0.2688], ["H", "2i", 0.4662, 0.791, 0.8998], ["H", "2i", 0.4364, 0.3095, 0.7211]], "relaxed_in": "r²SCAN+rVV10", "starting_structure": "a measured one from the Crystallography Open Database"}, "values": {"sites": {"Cu": {"Vzz_1e21_V_per_m2": -16.7, "asymmetry": 0.13, "Vzz_axis": "at 89° to its shortest bond (to N)", "isotope": "63Cu", "quadrupole_coupling_size_MHz": 88.7, "highest_NQR_line_MHz": 44.5}, "C1": {"Vzz_1e21_V_per_m2": 3.27, "asymmetry": 0.05}, "C2": {"Vzz_1e21_V_per_m2": 3.0, "asymmetry": 0.15}, "C3": {"Vzz_1e21_V_per_m2": 2.93, "asymmetry": 0.19}, "C4": {"Vzz_1e21_V_per_m2": -2.74, "asymmetry": 0.47}, "C5": {"Vzz_1e21_V_per_m2": 2.33, "asymmetry": 0.75}, "C6": {"Vzz_1e21_V_per_m2": 4.17, "asymmetry": 0.26}, "C7": {"Vzz_1e21_V_per_m2": 2.2, "asymmetry": 0.8}, "C8": {"Vzz_1e21_V_per_m2": 2.93, "asymmetry": 0.03}, "C9": {"Vzz_1e21_V_per_m2": -2.87, "asymmetry": 0.51}, "C10": {"Vzz_1e21_V_per_m2": 4.4, "asymmetry": 0.28}, "O1": {"Vzz_1e21_V_per_m2": -13.9, "asymmetry": 0.78, "isotope": "17O", "quadrupole_coupling_size_MHz": 8.58, "highest_NQR_line_MHz": 2.35}, "O2": {"Vzz_1e21_V_per_m2": 21.4, "asymmetry": 0.83, "isotope": "17O", "quadrupole_coupling_size_MHz": 13.3, "highest_NQR_line_MHz": 3.61}, "O3": {"Vzz_1e21_V_per_m2": 21.3, "asymmetry": 0.88, "isotope": "17O", "quadrupole_coupling_size_MHz": 13.2, "highest_NQR_line_MHz": 3.56}, "O4": {"Vzz_1e21_V_per_m2": 21.7, "asymmetry": 0.81, "isotope": "17O", "quadrupole_coupling_size_MHz": 13.4, "highest_NQR_line_MHz": 3.66}, "N1": {"Vzz_1e21_V_per_m2": 5.74, "asymmetry": 0.94, "isotope": "14N", "quadrupole_coupling_size_MHz": 2.84, "highest_NQR_line_MHz": 2.8}, "N2": {"Vzz_1e21_V_per_m2": -9.54, "asymmetry": 0.44, "isotope": "14N", "quadrupole_coupling_size_MHz": 4.72, "highest_NQR_line_MHz": 4.06}, "N3": {"Vzz_1e21_V_per_m2": -9.62, "asymmetry": 0.43, "isotope": "14N", "quadrupole_coupling_size_MHz": 4.75, "highest_NQR_line_MHz": 4.08}, "N4": {"Vzz_1e21_V_per_m2": -5.83, "asymmetry": 0.97, "isotope": "14N", "quadrupole_coupling_size_MHz": 2.88, "highest_NQR_line_MHz": 2.86}, "N5": {"Vzz_1e21_V_per_m2": -0.21, "asymmetry": 0.68, "isotope": "14N", "quadrupole_coupling_size_MHz": 0.104, "highest_NQR_line_MHz": 0.096}, "N6": {"Vzz_1e21_V_per_m2": -9.06, "asymmetry": 0.65, "isotope": "14N", "quadrupole_coupling_size_MHz": 4.48, "highest_NQR_line_MHz": 4.08}, "N7": {"Vzz_1e21_V_per_m2": -4.79, "asymmetry": 0.79, "isotope": "14N", "quadrupole_coupling_size_MHz": 2.37, "highest_NQR_line_MHz": 2.24}, "N8": {"Vzz_1e21_V_per_m2": -8.97, "asymmetry": 0.64, "isotope": "14N", "quadrupole_coupling_size_MHz": 4.43, "highest_NQR_line_MHz": 4.03}, "N9": {"Vzz_1e21_V_per_m2": -4.99, "asymmetry": 0.79, "isotope": "14N", "quadrupole_coupling_size_MHz": 2.47, "highest_NQR_line_MHz": 2.34}, "H1": {"Vzz_1e21_V_per_m2": 3.37, "asymmetry": 0.13, "isotope": "2H", "quadrupole_coupling_size_MHz": 0.233, "highest_NQR_line_MHz": 0.183}, "H2": {"Vzz_1e21_V_per_m2": 2.87, "asymmetry": 0.06, "isotope": "2H", "quadrupole_coupling_size_MHz": 0.198, "highest_NQR_line_MHz": 0.151}, "H3": {"Vzz_1e21_V_per_m2": 2.86, "asymmetry": 0.06, "isotope": "2H", "quadrupole_coupling_size_MHz": 0.197, "highest_NQR_line_MHz": 0.151}, "H4": {"Vzz_1e21_V_per_m2": 3.9, "asymmetry": 0.13, "isotope": "2H", "quadrupole_coupling_size_MHz": 0.269, "highest_NQR_line_MHz": 0.211}, "H5": {"Vzz_1e21_V_per_m2": 2.86, "asymmetry": 0.06, "isotope": "2H", "quadrupole_coupling_size_MHz": 0.197, "highest_NQR_line_MHz": 0.151}, "H6": {"Vzz_1e21_V_per_m2": 2.61, "asymmetry": 0.08, "isotope": "2H", "quadrupole_coupling_size_MHz": 0.18, "highest_NQR_line_MHz": 0.139}, "H7": {"Vzz_1e21_V_per_m2": 2.66, "asymmetry": 0.09, "isotope": "2H", "quadrupole_coupling_size_MHz": 0.184, "highest_NQR_line_MHz": 0.142}, "H8": {"Vzz_1e21_V_per_m2": 2.69, "asymmetry": 0.07, "isotope": "2H", "quadrupole_coupling_size_MHz": 0.186, "highest_NQR_line_MHz": 0.143}, "H9": {"Vzz_1e21_V_per_m2": 2.63, "asymmetry": 0.07, "isotope": "2H", "quadrupole_coupling_size_MHz": 0.181, "highest_NQR_line_MHz": 0.139}, "H10": {"Vzz_1e21_V_per_m2": 2.77, "asymmetry": 0.09, "isotope": "2H", "quadrupole_coupling_size_MHz": 0.192, "highest_NQR_line_MHz": 0.148}, "H11": {"Vzz_1e21_V_per_m2": 2.51, "asymmetry": 0.08, "isotope": "2H", "quadrupole_coupling_size_MHz": 0.174, "highest_NQR_line_MHz": 0.134}, "H12": {"Vzz_1e21_V_per_m2": 2.62, "asymmetry": 0.06, "isotope": "2H", "quadrupole_coupling_size_MHz": 0.181, "highest_NQR_line_MHz": 0.138}}}, "ground_state": {"method": "r²SCAN+rVV10", "program": "dft", "energy_above_hull_meV_per_atom": 383, "magnetic_order": "ferromagnetic", "kind_of_order_is_decided_in_this_method": false}, "notes_on_the_results": {"notes": ["By Löwdin's projections, Cu's d orbitals hold 9.28 electrons, and dxy + dx²−y² − (dxz + dyz)/2 − dz² is −0.63, with z along the axis of Vzz. These counts move charge from anions to cations, so they compare only between sites with like neighbours, and to about 0.03 electron. A positive imbalance makes Vzz more positive, but uneven p orbitals, which aren't counted, often outweigh it.", "Where the asymmetry is near 1, Vzz's sign and axis say little.", "The remaining notes are on the crystal's structure and ground state.", "Its volume ends 5% smaller than in the measured structure from which it began. The calculation leaves out thermal and zero-point expansion.", "The magnetic order is undecided, since the lowest states are too close to rank with confidence. The spins lie 7.7 Å or more apart and hardly couple, so they would be paramagnetic at all but the lowest temperatures."]}, "run_times": {"this_property": ["r²SCAN+rVV10 single point with electric field gradients (71 atoms, 80 k-points, spin-polarised): 3.5 min on 16 vCPUs (AMD EPYC).", "r²SCAN+rVV10 single point (71 atoms, 80 k-points, spin-polarised): 3.4 min on 16 vCPUs (AMD EPYC).", "Together these used 1.8 vCPU-hours."]}}